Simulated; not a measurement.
{"formula": "BiIn2GaS6", "space_group": "P2_1/m", "property": "point defect", "of": {"defect": "Si on Ga's site"}, "method": {"name": "r²SCAN+rVV10 supercell at one k-point, searched from several starting structures in PBEsol, corrected for its size, and set against HSE06's band edges", "program": "VASP 6.6.1, with our DFT code for the band edges and the permittivity, and pydefect 0.10.1 for the correction", "known_error": "Twenty donors' levels were 0.15 eV from measured ones on average, but the seven deeper than 0.1 eV were 0.4 off and the worst 1.4; formation energies were 0.5 eV off for Schottky and Frenkel pairs, nearly all in halides, and a like calculation of neutral oxygen vacancies was 0.8 eV off."}, "notes": ["Charges from +1 to −1 were calculated, in a supercell of 60 atoms whose images lie 11.2 Å apart. There, at one mean-value k-point, away from Γ, VASP relaxed twelve defect structures with PBEsol, and then, with r²SCAN+rVV10, the best at each charge that the defect held. A relaxation stops, often at its first step in the second functional, once it is predicted to gain under 4 meV more in the first or 8 meV in the second, and that gain is counted. One that runs out of steps may have up to 50 meV left. The size correction (after Kumagai and Oba) uses a static permittivity of 13 to 25 by axis.", "Only the nearest neighbours are listed, so longer bonds may be left out. In such a compound of Bi, HSE06's gap may be too wide as well as too narrow, and the levels' depths err with it. The edges' error also passes into the formation energies of charged states, and of those with a shallow or localised carrier.", "The remaining notes are on the crystal's structure and ground state.", "Without spin–orbit coupling, the gap in r²SCAN+rVV10 of a compound of Pb, Bi or Po can be far wider than the real one, as it is in PbTe and Bi₂Te₃.", "With spin–orbit coupling a gap in r²SCAN+rVV10 is usually too narrow, so it needn't be nearer the real one than the gap without."], "caution": "Some of these results are doubtful; see the notes after them.", "structure": {"cell": {"a": 11.186, "b": 3.8, "c": 12.283, "beta": 116.81}, "sites": [["Bi", "2e", 0.0936, 0.25, 0.388], ["In", "2e", 0.2401, 0.25, 0.7764], ["In", "2e", 0.4498, 0.25, 0.3563], ["Ga", "2e", 0.6666, 0.25, 0.9058], ["S", "2e", 0.0109, 0.25, 0.7803], ["S", "2e", 0.2381, 0.25, 0.1309], ["S", "2e", 0.4584, 0.25, 0.7336], ["S", "2e", 0.6418, 0.25, 0.0769], ["S", "2e", 0.656, 0.25, 0.5688], ["S", "2e", 0.8593, 0.25, 0.396]], "relaxed_in": "r²SCAN+rVV10", "starting_structure": "a calculated one from the Materials Project"}, "values": {"host_band_gap_eV": 2.72, "stable_charges": [1, -1], "further_charges_may_be_stable": true, "transition_levels": [{"charges": "+1/-1", "above_valence_band_eV": 2.56, "below_conduction_band_eV": 0.16}], "formation_energy_with_fermi_level_at_valence_band_top_eV": {"+1": -1.35, "-1": 3.76}, "formation_energy_with_fermi_level_in_mid_gap_eV": 0.01, "growth_for_these_energies": {"favours_the_defect": "most", "chemical_potentials_from_elements_at_0_K_eV": {"Si": -0.7, "Ga": -0.94}, "in_equilibrium_with": ["solid In₂S₃ from the Materials Project", "solid SiS₂ from the Materials Project", "solid BiGa₂S₄ from the Materials Project", "solid Bi₃In₄S₁₀ from the Materials Project"]}}, "ground_state": {"method": "r²SCAN+rVV10", "program": "our DFT code", "energy_above_hull_meV_per_atom": 0, "magnetic_order": "none"}, "notes_on_the_results": {"notes": ["Aligned by the mean electrostatic potential, HSE06's valence-band top lies 0.33 eV below r²SCAN+rVV10's, and its conduction-band bottom 0.17 eV above r²SCAN+rVV10's, whose gap is 2.22 eV with the supercell's settings. These values leave out spin–orbit coupling, which narrows the ground state's gap by 0.31 eV. Unless it is said below, a deep level stays put while those edges move, so its depth changes by that edge's shift.", "The level (+1/−1) is where those two charges cross, but the charge 0 may be stable between them, since the search for a trapped electron found only one that has at most a quarter of its orbital on any one atom, and whose depth this method can't give. The charge of −1 may not be stable at all, since the state at a charge of 0 may lie lower.", "At a charge of +1, it has 4 S at 2.10 to 2.18 Å, where Ga had 4 S at 2.24 to 2.34 Å. At a charge of −1, it has 3 S at 2.25 to 2.39 Å, where Ga had 4 S at 2.24 to 2.34 Å (of which 1 S is now 4.09 Å away), and lies 1.6 Å off the site.", "These further numbers aren't settled. A state at a charge of 0 isn't counted, since a carrier might trap itself more deeply. If it is counted, then by r²SCAN+rVV10's own states, at +1, 0 and −1, (+1/0) lies 0.48 eV inside the conduction band. At a charge of 0 the search for a trapped electron found one that is bound by 0.03 eV, but only 18% of it lies on its leading atom. The distortion that traps the electron costs 0.59 eV, so that its light would peak at 2.09 eV.", "With the Fermi level less than 1.35 eV above the valence-band top its energy is below zero, so it would form until it had pushed the Fermi level back."]}, "run_times": {"this_property": ["Our DFT code, r²SCAN single point, 2 runs (20 atoms): 8 s (24 k-points) and 22 s (84 k-points) on 4 vCPUs (AMD EPYC 9R45).", "Our DFT code, r²SCAN single point with band energies, 5 runs (20 atoms): from 17 s (24 k-points, bands at 45 k-points) to 27 s (24 k-points, bands at 57 k-points) on 4 vCPUs, summing to 1.8 min.", "Our DFT code, HSE06 single point with band energies (20 atoms, 20 k-points, bands at 5 k-points): 2.4 min on 32 vCPUs (AMD EPYC).", "Our DFT code, r²SCAN DFPT Γ-point phonons, permittivity and Born charges with their ground state (20 atoms, 40 k-points, further k-points of its own for the field's response): 2.2 min on 16 vCPUs (Intel Xeon).", "pydefect, finite-size charge corrections, 15 runs: 2 to 4 s each on 4 vCPUs, summing to 34 s.", "Its runs, timed or not, include those on the perfect crystal, and any on an element, but not those behind its hull of competing phases."]}}